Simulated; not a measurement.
{"formula": "Ba2V2Te2O11", "space_group": "P2_1/m", "property": "relaxed structure and ground state", "method": {"name": "revPBE", "program": "dft", "in_general": "The crystal is relaxed with density functional theory in a plane-wave PAW code, using revPBE, a GGA functional, with spin. DFT starts from a learned potential's guess (PET-MAD or PET-OMat) where that lies near the starting structure, and from the starting structure too where the guess goes far. A few collinear magnetic orders are tried wherever a moment survives, and the relaxation keeps the starting symmetry unless such an order lowers it. All this is at 0 K, for perfectly ordered crystals, without zero-point energy, spin–orbit coupling, a Hubbard U or long-range dispersion forces."}, "structure": {"cell": {"a": 7.829, "b": 7.883, "c": 9.955, "beta": 94.32}, "sites": [["Ba", "2e", 0.1466, 0.25, 0.351], ["Ba", "2e", 0.8473, 0.25, 0.9151], ["V", "2e", 0.3921, 0.25, 0.0767], ["V", "2e", 0.6908, 0.25, 0.501], ["Te", "4f", 0.2747, 0.037, 0.7457], ["O", "2e", 0.196, 0.25, 0.649], ["O", "2e", 0.3268, 0.25, 0.8962], ["O", "2e", 0.4913, 0.25, 0.4323], ["O", "2e", 0.6139, 0.25, 0.1048], ["O", "2e", 0.6979, 0.25, 0.6681], ["O", "4f", 0.0702, 0.5165, 0.8196], ["O", "4f", 0.1946, 0.5692, 0.5614], ["O", "4f", 0.3075, 0.0781, 0.1475]], "relaxed_in": "revPBE", "starting_structure": "a measured one from the Crystallography Open Database", "before_relaxation": {"space_group": "P2_1/m", "cell": {"a": 7.508, "b": 7.669, "c": 9.571, "beta": 93.57}, "sites": [["Ba", "2e", 0.128, 0.25, 0.3601], ["Ba", "2e", 0.8707, 0.25, 0.9299], ["V", "2e", 0.3898, 0.25, 0.077], ["V", "2e", 0.6846, 0.25, 0.5144], ["Te", "4f", 0.2884, 0.0362, 0.739], ["O", "2e", 0.1929, 0.25, 0.6481], ["O", "2e", 0.3382, 0.25, 0.8904], ["O", "2e", 0.4839, 0.25, 0.437], ["O", "2e", 0.6163, 0.25, 0.1204], ["O", "2e", 0.6766, 0.25, 0.6842], ["O", "4f", 0.0812, 0.5203, 0.8214], ["O", "4f", 0.1947, 0.5665, 0.5503], ["O", "4f", 0.2966, 0.0747, 0.1442]]}}, "values": {"volume_Å3_per_atom": 18.02, "density_g_per_cm3": 4.38, "formation_energy_eV_per_atom": -2.062, "band_gap_eV": 3.3, "least_direct_gap_eV": 3.3, "magnetic_order": "none"}, "measured": ["Measured at an unlisted temperature: a = 7.508 Å, b = 7.669 Å, c = 9.571 Å and β = 93.57° (Zhang et al., Inorganic Chemistry, 2010; COD 4317374). The relaxed volume is 11.4% larger. In the measured cell, the relaxed fractional coordinates put every atom within 0.23 Å of its measured place."], "notes_on_the_results": {"notes": ["Relaxed Ba₂V₂Te₂O₁₁: space group P2_1/m, 34 atoms in the primitive cell, 18.02 Å³ per atom, 4.38 g/cm³", "Neighbours: Ba1 has 10 O at 2.76 to 3.28 Å. Ba2 has 8 O at 2.64 to 3.24 Å [1 more O at 3.77 Å]. V1 and V2 have 4 O at 1.66 to 1.83 Å [VO₄ tetrahedron, angles 103 to 112°]. Te has 4 O at 1.86 to 2.27 Å. O1 has 2 Te at 2.01 Å (113° apart) and 1 Ba at 2.96 Å. O2 has 1 V at 1.83 Å and 2 Te at 2.27 Å. O3, O4 and O5 have 1 V at 1.66 to 1.74 Å and 1 Ba at 2.64 to 2.76 Å. O6 has 1 Te at 1.86 Å and 3 Ba (1 at 2.93, 1 at 2.95 and 1 at 3.24 Å). O7 has 1 V at 1.82 Å, 1 Te at 2.07 Å (V–O–Te 120°) and 2 Ba at 3.21 and 3.28 Å. O8 has 1 V at 1.69 Å and 2 Ba at 2.81 and 2.90 Å. The shortest Ba–V distance is 3.46 Å.", "Formation energy: −2.062 eV per atom, from bcc Ba (space group Im-3m), bcc V (space group Im-3m), trigonal Te (space group P3_121) and O₂ molecules.", "Magnetism: no moments survive from a start with parallel spins.", "Band gap (revPBE): 3.30 eV, direct, at the zone-boundary point k = (0.5, 0, −0.5). The valence bands are as high at a point near k = (0.42, 0, −0.31), to within 0.01 eV. Here k is in the reciprocal axes of the conventional cell."]}, "run_times": {"this_calculation": ["The learned potential PET-OMat, first guess at the structure, which DFT may not use (34 atoms): 14 s on 4 vCPUs (Intel Xeon).", "revPBE single point, 2 runs (34 atoms): 10 s (72 k-points) and 16 s (3×3×3 k-mesh, spin-polarised) on 16 vCPUs (AMD EPYC).", "revPBE relaxation (34 atoms, 3×3×3 k-mesh, 12 steps): 16 s on 16 vCPUs (AMD EPYC).", "revPBE single point with band energies, 2 runs (34 atoms, 3×3×3 k-mesh): 8 s (bands at 23 k-points) and 18 s (bands at 55 k-points) on 16 vCPUs (AMD EPYC).", "Together these used 19 vCPU-minutes."]}}